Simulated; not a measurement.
{"formula": "Y2Sc6Zr", "space_group": "P-62m", "property": "a calculation that gave no result", "of": {"calculation": "a calculation of field gradients", "settings": {"element": "Sc", "spin_orbit": false}}, "method": {"name": "a calculation of field gradients, for the crystal as relaxed in r²SCAN", "program": "dft"}, "notes": ["The remaining notes are on the crystal's structure and ground state.", "r²SCAN can give a metal moments that are too large, or that the real one lacks, and can choose the wrong order."], "caution": "The crystal's structure or ground state is in some doubt; see the notes after the results.", "structure": {"cell": {"a": 9.115, "c": 3.287}, "sites": [["Y", "2c", "1/3", "2/3", 0], ["Sc", "3f", 0.2986, 0, 0], ["Sc", "3g", 0.6627, 0, 0.5], ["Zr", "1b", 0, 0, 0.5]], "relaxed_in": "r²SCAN", "starting_structure": "a calculated one from the Alexandria database"}, "ground_state": {"method": "r²SCAN", "program": "dft", "energy_above_hull_meV_per_atom": 80, "magnetic_order": "ferrimagnetic"}, "notes_on_the_results": {"notes": ["The electrons settled in another state when they were calculated again.", "The remaining notes are on the crystal's structure and ground state.", "In its magnetic order, a distortion shifts atoms by up to 0.02 Å, which is averaged out in the structure that is given."]}, "run_times": {"this_calculation": ["r²SCAN single point with electric field gradients, 3 runs (9 atoms, spin-polarised): from 6.4 min (780 k-points) to 11 min (1,728 k-points) on 16 vCPUs (Intel Xeon), summing to 25 min."]}}